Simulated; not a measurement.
{"formula": "CaIn2Bi", "space_group": "I-4m2", "property": "electric field gradients and quadrupole couplings", "method": {"name": "r²SCAN+rVV10", "program": "dft", "known_error": "In our tests on 74 crystals, 83 quadrupole couplings of various elements lay typically 10% from the measured ones, and within 25% four times in five, though small ones can be far off."}, "notes": ["The gradients are for atoms at rest. Vzz is the tensor's principal value of largest size. A coupling is the size of eQVzz/h, for the isotope's tabulated quadrupole moment Q (Stone, IAEA, INDC(NDS)-0833, 2021, and for Bi arXiv:2503.19488). A site's number counts its element's sites in the structure's order. The gradients are calculated with harder PAW data than usual, which can change the gradients at elements other than Bi by about a tenth.", "Spin–orbit coupling is left out, which can move the gradients at and beside In and Bi. In our tests it moved some heavy elements' by next to nothing, and Bi's in Bi₂Se₃ by over half.", "At Ca, In1 and In2, a coarser mesh of k-points may change the gradient by up to a quarter, or by 0.04 × 10²¹ V/m² where it is small."], "caution": "The crystal's structure or ground state is in some doubt; see the notes after the results.", "structure": {"cell": {"a": 4.725, "c": 9.856}, "sites": [["Ca", "2a", 0, 0, 0], ["In", "2b", 0, 0, 0.5], ["In", "2c", 0, 0.5, 0.25], ["Bi", "2d", 0, 0.5, 0.75]], "relaxed_in": "r²SCAN+rVV10", "starting_structure": "a calculated one from the Alexandria database"}, "values": {"sites": {"Ca": {"Vzz_1e21_V_per_m2": -0.25, "asymmetry": 0.0, "isotope": "43Ca", "quadrupole_coupling_size_MHz": 0.246, "highest_NQR_line_MHz": 0.053}, "In1": {"Vzz_1e21_V_per_m2": 7.79, "asymmetry": 0.0, "isotope": "115In", "quadrupole_coupling_size_MHz": 145, "highest_NQR_line_MHz": 24.2}, "In2": {"Vzz_1e21_V_per_m2": -11.5, "asymmetry": 0.0, "isotope": "115In", "quadrupole_coupling_size_MHz": 215, "highest_NQR_line_MHz": 35.9}, "Bi": {"Vzz_1e21_V_per_m2": -10.9, "asymmetry": 0.0, "Vzz_axis": "along c", "isotope": "209Bi", "quadrupole_coupling_size_MHz": 111, "highest_NQR_line_MHz": 18.6}}}, "ground_state": {"method": "r²SCAN+rVV10", "program": "dft", "energy_above_hull_meV_per_atom": 82, "magnetic_order": "none"}, "notes_on_the_results": {"notes": ["By Löwdin's projections, Bi's p orbital along the axis of Vzz holds 1.15 electrons, and the two across it 1.08 each on average. These counts move charge from anions to cations, so they compare only between sites with like neighbours, and to about 0.03 electron. In our tests an imbalance of under 0.2 electron followed the gradient poorly.", "The remaining notes are on the crystal's structure and ground state.", "Another structure of this formula, one from Alexandria in space group P4/mmm, lies 41 meV per atom below the crystal."]}, "run_times": {"this_property": ["r²SCAN+rVV10 single point with electric field gradients, 2 runs (4 atoms, 800 eV cutoff): 31 s (9,216 k-points) and 35 s (3,456 k-points) on 16 vCPUs.", "r²SCAN+rVV10 single point (4 atoms, 2,025 k-points): 40 s on 4 vCPUs (Intel Xeon).", "Together these used 20 vCPU-minutes."]}}